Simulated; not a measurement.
{"formula": "FeCo5Ge3", "space_group": "P6_3/mcm", "property": "electric field gradients and quadrupole couplings", "method": {"name": "r²SCAN", "program": "dft", "known_error": "In our tests on 74 crystals, none a known magnet or with a U, 83 quadrupole couplings lay typically 10% from the measured ones, but small ones can be far off, and in four salts with nearly degenerate d orbitals Fe's Mössbauer splittings were mostly 1.6 to 3 times too large."}, "notes": ["The gradients are for atoms at rest. Vzz is the tensor's principal value of largest size. A coupling is the size of eQVzz/h, for the isotope's tabulated quadrupole moment Q (Stone, IAEA, INDC(NDS)-0833, 2021). A site's number counts its element's sites in the structure's order.", "The remaining notes are on the crystal's structure and ground state.", "r²SCAN puts the magnetic metals Cr, Fe and Co too low in energy beside many of their compounds, so one that has been made can seem unstable, most of all where that element is among its competing phases.", "r²SCAN can give a metal moments that are too large, or that the real one lacks, and can choose the wrong order."], "caution": "Some of these results are doubtful; see the notes after them.", "values": {"sites": {"Fe": {"Vzz_1e21_V_per_m2": -6.55, "asymmetry": 0.0}, "Co1": {"Vzz_1e21_V_per_m2": -1.32, "asymmetry": 0.0, "Vzz_axis": "along c (towards a neighbouring Co)", "isotope": "59Co", "quadrupole_coupling_size_MHz": 13.4, "highest_NQR_line_MHz": 2.88}, "Co2": {"Vzz_1e21_V_per_m2": 3.21, "asymmetry": 0.99, "isotope": "59Co", "quadrupole_coupling_size_MHz": 32.6, "highest_NQR_line_MHz": 6.24}, "Ge": {"Vzz_1e21_V_per_m2": 6.94, "asymmetry": 0.18, "isotope": "73Ge", "quadrupole_coupling_size_MHz": 32.9, "highest_NQR_line_MHz": 5.47}}}, "structure": {"cell": {"a": 6.984, "c": 4.962}, "sites": [["Fe", "2b", 0, 0, 0], ["Co", "4d", "1/3", "2/3", 0], ["Co", "6g", 0.3132, 0, 0.25], ["Ge", "6g", 0.6461, 0, 0.25]], "relaxed_in": "r²SCAN", "starting_structure": "a calculated one from the Alexandria database"}, "ground_state": {"method": "r²SCAN", "program": "dft", "energy_above_hull_meV_per_atom": 145, "magnetic_order": "ferrimagnetic"}, "notes_on_the_results": {"notes": ["By Löwdin's projections, Co1's d orbitals hold 7.87 electrons, and dxy + dx²−y² − (dxz + dyz)/2 − dz² is +0.04, with z along the axis of Vzz; Co2's d orbitals hold 8.05 electrons, and dxy + dx²−y² − (dxz + dyz)/2 − dz² is +0.02, with z along the axis of Vzz. These counts move charge from anions to cations, so they compare only between sites with like neighbours, and to about 0.03 electron. A positive imbalance makes Vzz more positive, but uneven p orbitals, which aren't counted, often outweigh it.", "At Fe and Ge, a coarser mesh of k-points may change the gradient by up to a quarter, or by 0.04 × 10²¹ V/m² where it is small.", "The gradients are those of the magnetic state, whose order, uneven filling of the orbitals or slight distortion can give a site a gradient or an asymmetry that the structure's symmetry forbids. Where it makes a site's atoms differ, the largest is given. Vzz runs from −1.32 to +0.12 at Co1. An NQR line leaves out the hyperfine field of that order, which would split it.", "Where the asymmetry is near 1, Vzz's sign and axis say little.", "The remaining notes are on the crystal's structure and ground state.", "In its magnetic order, a distortion shifts atoms by up to 0.04 Å, which is averaged out in the structure that is given."]}, "run_times": {"this_property": ["r²SCAN single point with electric field gradients, 2 runs (18 atoms, spin-polarised): 86 s (490 k-points) and 2.1 min (1,053 k-points) on 16 vCPUs (AMD EPYC).", "r²SCAN single point (18 atoms, 490 k-points, spin-polarised): 1.9 min on 16 vCPUs (AMD EPYC).", "Together these used 87 vCPU-minutes."]}}